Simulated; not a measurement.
{"formula": "BaPtZn2", "space_group": "R-3m", "property": "electric field gradients and quadrupole couplings", "method": {"name": "r²SCAN", "program": "dft", "known_error": "These runs use's own PAW data, which differ from the ground state's."}, "notes": ["The gradients are for atoms at rest. Vzz is the tensor's principal value of largest size. A coupling is the size of eQVzz/h, for the isotope's tabulated quadrupole moment Q (Stone, IAEA, INDC(NDS)-0833, 2021).", "Spin–orbit coupling is left out, which can move the gradients at and beside Pt. In our tests it moved some heavy elements' by next to nothing, and Bi's in Bi₂Se₃ by over half.", "We haven't compared a gradient at Pt with measurement, so the known error doesn't cover it."], "caution": "Some of these results are doubtful; see the notes after them.", "values": {"sites": {"Ba": {"Vzz_1e21_V_per_m2": -12.5, "asymmetry": 0.0, "isotope": "137Ba", "quadrupole_coupling_size_MHz": 71.4, "highest_NQR_line_MHz": 35.7}, "Pt": {"Vzz_1e21_V_per_m2": 17.5, "asymmetry": 0.0, "Vzz_axis": "along c"}, "Zn": {"Vzz_1e21_V_per_m2": 10.1, "asymmetry": 0.0, "isotope": "67Zn", "quadrupole_coupling_size_MHz": 29.9, "highest_NQR_line_MHz": 8.96}}}, "structure": {"cell": {"a": 4.398, "c": 17.067}, "sites": [["Ba", "3a", 0, 0, 0], ["Pt", "3b", 0, 0, 0.5], ["Zn", "6c", 0, 0, 0.1936]], "relaxed_in": "r²SCAN", "starting_structure": "a calculated one from the Alexandria database"}, "ground_state": {"method": "r²SCAN", "program": "dft", "energy_above_hull_meV_per_atom": 13, "magnetic_order": "none"}, "notes_on_the_results": {"notes": ["By Löwdin's projections in the DFT code, Pt's d orbitals hold 9.33 electrons, and dxy + dx²−y² − (dxz + dyz)/2 − dz² is −0.04, with z along the axis of Vzz. These counts move charge from anions to cations, so they compare only between sites with like neighbours, and to about 0.03 electron. A positive imbalance makes Vzz more positive, but uneven p orbitals, which aren't counted, often outweigh it.", "The gradient at Pt is what is left of large parts that cancel.", "At Ba and Zn, a coarser mesh of k-points may change the gradient by up to a quarter, or by 0.04 × 10²¹ V/m² where it is small.", "The remaining notes are on the crystal's structure and ground state.", "The crystal lies 13 meV per atom above another structure of this formula, one built by analogy with a form of BaPtCd₂, in space group Cmcm."]}, "run_times": {"this_property": ["r²SCAN single point with electric field gradients (4 atoms, 12,800 k-points): 75 s on 4 vCPUs (Intel Xeon).", "r²SCAN single point with electric field gradients on a coarser k-mesh as a check (4 atoms, 5,324 k-points): 40 s on 4 vCPUs (Intel Xeon).", "r²SCAN single point (4 atoms, 2,560 k-points): 42 s on 4 vCPUs (Intel Xeon).", "Together these used 10 vCPU-minutes."]}}